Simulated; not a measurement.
{"formula": "SiO2", "space_group": "P4_12_12", "property": "effective masses", "method": {"name": "r²SCAN without spin–orbit coupling or phonons, as the bare bands' conductivity masses, averaged over each edge's carriers at 300 K", "program": "The DFT code and BoltzTraP2 26.3.1", "known_error": "In our tests against HSE06 with spin–orbit coupling, r²SCAN's mean masses were 8% off for the electrons of 12 semiconductors and 13% off for the holes of nine, which were mostly too light."}, "notes": ["A carrier's mass is the harmonic mean over directions.", "The distance to the next band is the least at one k-point, among the states within 0.1 eV of the edge.", "A density-of-states mass gives the effective density of states at 300 K, and can lie under the conductivity mass where a band isn't parabolic.", "The remaining notes are on the crystal's structure and ground state.", "A real form can lie above another if it is made at high pressure or temperature. DFT can also misrank two forms, as r²SCAN puts rutile above anatase, and hcp Co above bcc.", "The gap in r²SCAN is typically 20 to 30% too narrow, by our tests."], "caution": "The crystal's structure or ground state is in some doubt; see the notes after the results.", "values": {"electron_mass_mₑ": 0.54, "electron_masses_by_direction_mₑ": {"in the ab plane": 0.55, "along c": 0.54}, "electron_density_of_states_mass_mₑ": 0.54, "effective_density_of_conduction_states_at_300_K_per_cm3": 9.9e+18, "conduction_bottom_at": "Γ", "distance_to_the_next_conduction_band_eV": 2.96, "hole_mass_mₑ": 2.5, "hole_masses_by_direction_mₑ": {"in the ab plane": 2.6, "along c": 2.2}, "hole_density_of_states_mass_mₑ": 2.2, "effective_density_of_valence_states_at_300_K_per_cm3": 8.2e+19, "valence_top_at": "Γ", "distance_to_the_next_valence_band_eV": 0.24}, "measured": ["Measured on SiO2 (amorphous): electron mass 0.5 m_e (film, tunnelling effective mass, thermally grown thin oxide, Fowler-Nordheim tunnelling)."], "structure": {"cell": {"a": 4.983, "c": 6.922}, "sites": [["Si", "4a", 0.198, 0.198, 0], ["O", "8b", 0.1084, 0.7617, 0.431]], "relaxed_in": "r²SCAN", "starting_structure": "a calculated one from the Materials Project"}, "ground_state": {"method": "r²SCAN", "program": "dft", "energy_above_hull_meV_per_atom": 7, "magnetic_order": "none"}, "notes_on_the_results": {"notes": ["The remaining notes are on the crystal's structure and ground state.", "The crystal's relaxation began in space group P2_12_12_1 with 24 atoms in the primitive cell, and ended within 0.03 Å of the higher symmetry of space group P4_12_12.", "The crystal lies 7 meV per atom above another structure of this formula, a measured one (COD 9005017) in space group P3_221."]}, "run_times": {"this_property": ["r²SCAN single point with band energies (12 atoms, 64 k-points, bands at 40 k-points): 21 s on 4 vCPUs (Intel Xeon).", "r²SCAN single point with band energies, 4 runs (12 atoms, 64 k-points): from 6 s (bands at 165 k-points) to 19 s (bands at 320 k-points) on 16 vCPUs, summing to 43 s.", "BoltzTraP2, band interpolation and Boltzmann transport (12 atoms, 4 bands, 310 irreducible k-points): 4 s on 4 vCPUs (AMD EPYC).", "Together these used 13 vCPU-minutes."]}}